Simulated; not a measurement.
{"formula": "ThPt2Ge2", "space_group": "P4/nmm", "property": "surface energy and work function", "of": {"face": "(1 1 2)", "termination": "PtGe, with Th2Pt2Ge2 at 0.65 Å beneath it as cut"}, "method": {"name": "r²SCAN on a slab", "program": "dft", "known_error": "In our r²SCAN tests, work functions were 0.2 eV too low on average and up to 0.7 (37 faces of 16 crystals), and five elements' mean surface energies within 21% of measurement; compounds' are untested."}, "notes": ["The surface stress is rough: in our test on one face of a metal, it went from 0.8 to 1.9 N/m with the mesh and the thickness.", "The cut breaks 11.0 Pt–Ge (2.50 to 2.55 Å), 11.0 Th–Ge (3.30 to 3.34 Å), 11.0 Th–Pt (3.28 to 3.37 Å) and 2.8 Pt–Pt (3.10 Å) bonds per nm², for the two new faces together.", "The slab is bare and stoichiometric. A learned potential (PET-OMat) chose its cut and starting positions, from which r²SCAN relaxed it. A reconstruction may have been missed, and no other thickness was tried.", "The values leave out spin–orbit coupling."], "structure": {"origin_choice": 2, "cell": {"a": 4.38, "c": 9.932}, "sites": [["Th", "2c", 0.25, 0.25, 0.2457], ["Pt", "2a", 0.75, 0.25, 0], ["Pt", "2c", 0.25, 0.25, 0.6213], ["Ge", "2b", 0.75, 0.25, 0.5], ["Ge", "2c", 0.25, 0.25, 0.8684]], "relaxed_in": "r²SCAN", "starting_structure": "a calculated one from the Materials Project", "slab": {"atoms": 40, "thickness_A": 10.5, "surface_cell": {"a": 6.19, "b": 11.71, "gamma": 90.0}}}, "values": {"surface_energy_J_per_m2": 1.15, "work_function_eV": 4.06, "tensile_surface_stress_averaged_over_directions_N_per_m": 1.5, "outer_atoms_move_out_from_slab_middle_A": {"Ge": -0.01, "Pt": -0.4}}, "ground_state": {"method": "r²SCAN", "program": "dft", "energy_above_hull_meV_per_atom": 0, "magnetic_order": "none"}, "run_times": {"this_property": ["The learned potential PET-OMat, first guess at the structure, which DFT may not use (10 atoms): 11 s on 4 vCPUs (AMD EPYC).", "The learned potential PET-OMat, screening and relaxations of candidate slabs, 3 runs (at most 112 atoms): from 35 s (1 face) to 5.5 min (13 faces) on 16 vCPUs, summing to 7.0 min.", "r²SCAN relaxation in a fixed cell, 4 runs (cell with vacuum): from 25 s (20 atoms, 81 k-points, 5 steps) to 2.2 min (40 atoms, 24 k-points, 7 steps) on 16 vCPUs, summing to 3.9 min.", "r²SCAN single point, 6 runs: from 14 s (10 atoms, 1,183 k-points) to 48 s (40 atoms, 45 k-points, cell with vacuum) on 16 vCPUs, summing to 3.3 min.", "r²SCAN single point (10 atoms, 1,170 k-points): 50 s on 4 vCPUs (Intel Xeon 6975P-C).", "Together these used 3.8 vCPU-hours.", "These runs were for 4 cuts of its faces together."]}}